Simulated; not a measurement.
{"formula": "Fe2Ti3W(PO4)6", "space_group": "P1", "property": "electric field gradients and quadrupole couplings", "method": {"name": "r²SCAN+U (U = 2.5 eV on Fe, 1.4 eV on Ti and 3 eV on W)", "program": "dft", "known_error": "In our tests on 74 crystals, none a known magnet or with a U, 83 quadrupole couplings lay typically 10% from the measured ones, but small ones can be far off, and in four salts with nearly degenerate d orbitals Fe's Mössbauer splittings were mostly 1.6 to 3 times too large."}, "notes": ["The gradients are for atoms at rest. Vzz is the tensor's principal value of largest size. A coupling is the size of eQVzz/h, for the isotope's tabulated quadrupole moment Q (Stone, IAEA, INDC(NDS)-0833, 2021). A site's number counts its element's sites in the structure's order.", "Spin–orbit coupling is left out, which can move the gradients at and beside W. In our tests it moved some heavy elements' by next to nothing, and Bi's in Bi₂Se₃ by over half.", "We haven't compared a gradient at W with measurement, so the known error doesn't cover it.", "The gradients are those of the magnetic state, whose order, uneven filling of the orbitals or slight distortion can give a site a gradient or an asymmetry that the structure's symmetry forbids. Where it makes a site's atoms differ, the largest is given. An NQR line leaves out the hyperfine field of that order, which would split it.", "The remaining notes are on the crystal's structure and ground state.", "The gap in r²SCAN+U may be too narrow, but a U on Mo or W can also open a gap in a crystal that is really a metal.", "The magnetic orders were compared without spin–orbit coupling, which is strong on W, and can change which is lowest.", "r²SCAN+U can choose the wrong magnetic order, or give one to a crystal that really has none.", "With a U, an order of the d orbitals can distort a crystal far more than it really does."], "caution": "The crystal's structure or ground state is in some doubt; see the notes after the results.", "values": {"sites": {"Fe1": {"Vzz_1e21_V_per_m2": 18.6, "asymmetry": 0.06}, "Fe2": {"Vzz_1e21_V_per_m2": 21.1, "asymmetry": 0.08}, "Ti1": {"Vzz_1e21_V_per_m2": -8.36, "asymmetry": 0.07, "Vzz_axis": "at 61° to its shortest bond (to O)", "isotope": "49Ti", "quadrupole_coupling_size_MHz": 49.9, "highest_NQR_line_MHz": 10.7}, "Ti2": {"Vzz_1e21_V_per_m2": 1.14, "asymmetry": 0.15, "Vzz_axis": "towards a neighbouring O", "isotope": "49Ti", "quadrupole_coupling_size_MHz": 6.84, "highest_NQR_line_MHz": 1.46}, "Ti3": {"Vzz_1e21_V_per_m2": 1.07, "asymmetry": 0.52, "Vzz_axis": "towards a neighbouring O", "isotope": "49Ti", "quadrupole_coupling_size_MHz": 6.39, "highest_NQR_line_MHz": 1.33}, "W": {"Vzz_1e21_V_per_m2": 4.82, "asymmetry": 0.64}, "P1": {"Vzz_1e21_V_per_m2": -2.39, "asymmetry": 0.48}, "P2": {"Vzz_1e21_V_per_m2": -2.02, "asymmetry": 0.51}, "P3": {"Vzz_1e21_V_per_m2": -2.23, "asymmetry": 0.7}, "P4": {"Vzz_1e21_V_per_m2": -1.81, "asymmetry": 0.65}, "P5": {"Vzz_1e21_V_per_m2": -2.4, "asymmetry": 0.59}, "P6": {"Vzz_1e21_V_per_m2": -1.94, "asymmetry": 0.41}, "O1": {"Vzz_1e21_V_per_m2": 10.4, "asymmetry": 0.21, "isotope": "17O", "quadrupole_coupling_size_MHz": 6.43, "highest_NQR_line_MHz": 1.91}, "O2": {"Vzz_1e21_V_per_m2": 9.56, "asymmetry": 0.5, "isotope": "17O", "quadrupole_coupling_size_MHz": 5.92, "highest_NQR_line_MHz": 1.7}, "O3": {"Vzz_1e21_V_per_m2": 10.0, "asymmetry": 0.63, "isotope": "17O", "quadrupole_coupling_size_MHz": 6.19, "highest_NQR_line_MHz": 1.74}, "O4": {"Vzz_1e21_V_per_m2": 9.65, "asymmetry": 0.03, "isotope": "17O", "quadrupole_coupling_size_MHz": 5.97, "highest_NQR_line_MHz": 1.79}, "O5": {"Vzz_1e21_V_per_m2": 9.44, "asymmetry": 0.01, "isotope": "17O", "quadrupole_coupling_size_MHz": 5.84, "highest_NQR_line_MHz": 1.75}, "O6": {"Vzz_1e21_V_per_m2": 9.53, "asymmetry": 0.7, "isotope": "17O", "quadrupole_coupling_size_MHz": 5.9, "highest_NQR_line_MHz": 1.64}, "O7": {"Vzz_1e21_V_per_m2": 9.65, "asymmetry": 0.52, "isotope": "17O", "quadrupole_coupling_size_MHz": 5.97, "highest_NQR_line_MHz": 1.71}, "O8": {"Vzz_1e21_V_per_m2": 9.59, "asymmetry": 0.07, "isotope": "17O", "quadrupole_coupling_size_MHz": 5.94, "highest_NQR_line_MHz": 1.78}, "O9": {"Vzz_1e21_V_per_m2": 9.41, "asymmetry": 0.02, "isotope": "17O", "quadrupole_coupling_size_MHz": 5.83, "highest_NQR_line_MHz": 1.75}, "O10": {"Vzz_1e21_V_per_m2": 9.34, "asymmetry": 0.65, "isotope": "17O", "quadrupole_coupling_size_MHz": 5.78, "highest_NQR_line_MHz": 1.62}, "O11": {"Vzz_1e21_V_per_m2": 9.51, "asymmetry": 0.59, "isotope": "17O", "quadrupole_coupling_size_MHz": 5.89, "highest_NQR_line_MHz": 1.67}, "O12": {"Vzz_1e21_V_per_m2": 9.72, "asymmetry": 0.06, "isotope": "17O", "quadrupole_coupling_size_MHz": 6.02, "highest_NQR_line_MHz": 1.8}, "O13": {"Vzz_1e21_V_per_m2": 9.87, "asymmetry": 0.04, "isotope": "17O", "quadrupole_coupling_size_MHz": 6.11, "highest_NQR_line_MHz": 1.83}, "O14": {"Vzz_1e21_V_per_m2": 9.38, "asymmetry": 0.63, "isotope": "17O", "quadrupole_coupling_size_MHz": 5.81, "highest_NQR_line_MHz": 1.63}, "O15": {"Vzz_1e21_V_per_m2": 9.48, "asymmetry": 0.62, "isotope": "17O", "quadrupole_coupling_size_MHz": 5.87, "highest_NQR_line_MHz": 1.65}, "O16": {"Vzz_1e21_V_per_m2": 10.3, "asymmetry": 0.2, "isotope": "17O", "quadrupole_coupling_size_MHz": 6.4, "highest_NQR_line_MHz": 1.9}, "O17": {"Vzz_1e21_V_per_m2": 9.8, "asymmetry": 0.06, "isotope": "17O", "quadrupole_coupling_size_MHz": 6.07, "highest_NQR_line_MHz": 1.82}, "O18": {"Vzz_1e21_V_per_m2": 10.0, "asymmetry": 0.65, "isotope": "17O", "quadrupole_coupling_size_MHz": 6.22, "highest_NQR_line_MHz": 1.74}, "O19": {"Vzz_1e21_V_per_m2": 9.37, "asymmetry": 0.73, "isotope": "17O", "quadrupole_coupling_size_MHz": 5.8, "highest_NQR_line_MHz": 1.6}, "O20": {"Vzz_1e21_V_per_m2": 10.4, "asymmetry": 0.19, "isotope": "17O", "quadrupole_coupling_size_MHz": 6.44, "highest_NQR_line_MHz": 1.92}, "O21": {"Vzz_1e21_V_per_m2": 9.81, "asymmetry": 0.02, "isotope": "17O", "quadrupole_coupling_size_MHz": 6.07, "highest_NQR_line_MHz": 1.82}, "O22": {"Vzz_1e21_V_per_m2": 9.55, "asymmetry": 0.51, "isotope": "17O", "quadrupole_coupling_size_MHz": 5.91, "highest_NQR_line_MHz": 1.69}, "O23": {"Vzz_1e21_V_per_m2": 10.0, "asymmetry": 0.62, "isotope": "17O", "quadrupole_coupling_size_MHz": 6.2, "highest_NQR_line_MHz": 1.75}, "O24": {"Vzz_1e21_V_per_m2": 9.4, "asymmetry": 0.04, "isotope": "17O", "quadrupole_coupling_size_MHz": 5.82, "highest_NQR_line_MHz": 1.75}}}, "structure": {"cell": {"a": 8.489, "b": 8.571, "c": 8.576, "alpha": 60.68, "beta": 60.95, "gamma": 60.83}, "sites": [["Fe", "1a", 0, 0, 0], ["Fe", "1a", 0.496, 0.4954, 0.497], ["Ti", "1a", 0.1392, 0.1398, 0.1394], ["Ti", "1a", 0.3519, 0.3488, 0.3505], ["Ti", "1a", 0.6425, 0.6435, 0.6447], ["W", "1a", 0.8591, 0.8575, 0.86], ["P", "1a", 0.0479, 0.4542, 0.7437], ["P", "1a", 0.2532, 0.9496, 0.5371], ["P", "1a", 0.4513, 0.7436, 0.045], ["P", "1a", 0.5388, 0.2518, 0.9516], ["P", "1a", 0.7455, 0.0441, 0.4535], ["P", "1a", 0.9478, 0.5341, 0.2549], ["O", "1a", 0.0233, 0.6092, 0.7971], ["O", "1a", 0.0516, 0.264, 0.9047], ["O", "1a", 0.0988, 0.9475, 0.7312], ["O", "1a", 0.1063, 0.4744, 0.3315], ["O", "1a", 0.185, 0.9839, 0.3867], ["O", "1a", 0.2441, 0.4264, 0.5836], ["O", "1a", 0.259, 0.9052, 0.0487], ["O", "1a", 0.329, 0.107, 0.4797], ["O", "1a", 0.3898, 0.181, 0.9851], ["O", "1a", 0.4128, 0.754, 0.5606], ["O", "1a", 0.4231, 0.5827, 0.2379], ["O", "1a", 0.4801, 0.3252, 0.1099], ["O", "1a", 0.507, 0.6789, 0.8803], ["O", "1a", 0.5588, 0.4125, 0.7584], ["O", "1a", 0.5853, 0.2392, 0.4235], ["O", "1a", 0.6063, 0.7982, 0.0222], ["O", "1a", 0.6791, 0.8798, 0.5076], ["O", "1a", 0.7359, 0.097, 0.9497], ["O", "1a", 0.7513, 0.5546, 0.4145], ["O", "1a", 0.7995, 0.0191, 0.6088], ["O", "1a", 0.8831, 0.5086, 0.6765], ["O", "1a", 0.9061, 0.0496, 0.2629], ["O", "1a", 0.9469, 0.7285, 0.1009], ["O", "1a", 0.9818, 0.3856, 0.1852]], "relaxed_in": "r²SCAN+U (U = 2.5 eV on Fe, 1.4 eV on Ti and 3 eV on W)", "starting_structure": "a calculated one from the Materials Project"}, "ground_state": {"method": "r²SCAN+U", "program": "dft", "energy_above_hull_meV_per_atom": 22, "magnetic_order": "ferrimagnetic", "kind_of_order_is_decided_in_this_method": false}, "notes_on_the_results": {"notes": ["The remaining notes are on the crystal's structure and ground state.", "The crystal's structure is within 0.1 Å of space group R3.", "The crystal's relaxation began in space group R3 with 36 atoms in the primitive cell, and didn't keep that symmetry.", "The lowest calculated mixture of competing phases rests on the fitted energy of W, with which that metal's compounds are usually off by 0.1 eV for each of its atoms, and seldom by over 0.3. Alloys and other metal-rich compounds of W are left out in r²SCAN+U, and one of them might lower the mixture.", "The magnetic order is undecided, since the lowest states are too close to rank with confidence.", "The electrons with a U may settle in several states, and this is the lowest that a search found in this cell."]}, "run_times": {"this_property": ["r²SCAN+U single point with electric field gradients (36 atoms, 144 k-points, spin-polarised): 7.5 min on 16 vCPUs (AMD EPYC)."]}}